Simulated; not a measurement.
{"formula": "IrPtIn2", "space_group": "P4/mmm", "property": "optical response and colour of a metal", "method": {"name": "r²SCAN", "program": "dft", "known_error": "In our tests on 21 metals, its reflectance near 633 nm missed the measured one by 4 percentage points in the median, but by 19 to 28 in copper, TiN and AuAl₂, and in an earlier test by 38 in VN."}, "notes": ["The spectrum is that of independent particles, without local fields or spin–orbit coupling. The free electrons' damping isn't calculated, but taken as 0.1 eV. The transitions between bands are smeared by 0.1 eV, and their lifetimes, which would smooth peaks and dips, are left out.", "A reflectance is a flat surface's at normal incidence, and the colour is that of its mirror reflection in daylight. They and ε are means over polarisations. The film is free-standing and has that mean ε, and the sunlight is AM1.5G. The sphere is far smaller than the wavelength, and a value for a range is a mean over photon energy.", "The lowest plasmon is taken as the first energy at which ε₁ rises through zero with an ε₂ under 2, or under 5 if that zero is sharp. The strongest peak of energy loss can lie far higher. Over 8 eV ε₁ often grazes zero, so the plasmon can be many eV wide, and another zero could have counted. Its energy hasn't been tested against measurement."], "structure": {"cell": {"a": 3.04, "c": 7.438}, "sites": [["Ir", "1a", 0, 0, 0], ["Pt", "1b", 0, 0, 0.5], ["In", "2h", 0.5, 0.5, 0.2418]], "relaxed_in": "r²SCAN", "starting_structure": "a calculated one from the Alexandria database"}, "values": {"unscreened_plasma_energy_of_free_electrons_eV": 6.25, "least_unscreened_plasma_energy_over_polarisations_eV": 5.52, "polarisation_of_plasmon_and_onset": "along c", "lowest_plasmon_eV": 14.64, "interband_onset_eV": null, "reflectance_percent": {"450 nm": 47, "550 nm": 48, "633 nm": 48, "650 nm": 49}, "permittivity_at_633_nm": {"ε1": 0.6, "ε2": 13}, "interband_ε2": {"0.5 eV": 16, "0.75 eV": 18, "1 eV": 20, "1.25 eV": 18, "1.5 eV": 15, "2 eV": 13, "3 eV": 12, "5 eV": 8.3}, "colour_CIELAB": {"L*": 75, "a*": 0, "b*": 0, "C*": 1}, "sunlight_absorbed_by_an_opaque_piece_percent": 42, "daylight_through_a_10_nm_film_percent": 31, "width_of_hyperbolic_range_eV": 0.0, "absorption_of_a_small_sphere_in_water_um2_per_um3": {"400 to 700 nm": 17, "700 to 1350 nm": 6.8}, "mean_interband_ε2_from_800_to_2500_nm": 18}, "ground_state": {"method": "r²SCAN", "program": "dft", "energy_above_hull_meV_per_atom": 135, "magnetic_order": "none"}, "notes_on_the_results": {"notes": ["The free electrons' plasma energy is 6.25 eV (5.5 across c and 7.5 along c). The plasmon is given for light polarised along c, where the crystal conducts best. That polarisation's ε₁ first rises through zero at 4.16 eV, but with an ε₂ of 7.0 that is too damped to count as a plasmon. The lowest zero that is sharp, or has little loss, is the plasmon at 14.64 eV.", "Up to 8 eV, the mean ε₂ of the transitions between bands has local peaks of 20 at 1.0 eV and 12 at 5.6 eV. For light polarised along c, the ε₂ of the transitions between bands is already over 1 at 0.3 eV, the lowest energy that is looked at, so no onset is given. A clear window, in which it stays under 1 just above the plasmon, is looked for only where the plasmon lies under 5 eV.", "At 633 nm, by axis, ε is 3.9 + 14i across c and −6.0 + 12i along c. Depending on the polarisation, it reflects 44% across c and 58% along c, a contrast of 14 points.", "Between 0.5 and 5 eV, a small sphere of it in water absorbs with its most prominent peak at 4.12 eV, where its cross-section for each volume is 46 μm² per μm³ and ε is −0.19 + 7.3i for the polarisation that absorbs most. The sphere's plasmon needs ε₁ near −3.5 and a small ε₂.", "From 1.64 eV to 3.21 eV, ε₁ is negative for one polarisation and positive for another, and that is the widest of several such stretches. But to count as hyperbolic it has to be larger in size than ε₂ in both, and no such range is 0.05 eV wide. Within that stretch it comes nearest at 2.11 eV, where ε is 4.8 + 14i across c and −4.1 + 12i along c."]}, "run_times": {"this_property": ["r²SCAN single point with independent-particle optics (4 atoms, 784 k-points, 196-point k-mesh for the optics, 64 bands, k·p interpolation between the k-points): 36 s on 4 vCPUs (Intel Xeon)."]}}